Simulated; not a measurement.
{"formula": "Ag3Mn(PO4)2", "space_group": "P-1", "property": "altermagnetism and spin splitting", "method": {"name": "r²SCAN+U (U = 1.7 eV on Mn)", "program": "dft", "known_error": "Its classing of a given order agreed with a second analysis for all 137 antiferromagnets in our tests, so it is as sure as the calculated order and structure."}, "notes": ["In the calculated order, spins are opposed in all of the Mn–Mn pairs at 4.77 Å and in none at 5.23 Å. The real crystal's pattern can be another.", "The remaining notes are on the crystal's structure and ground state.", "In our tests on oxides, the gap in r²SCAN with a U missed measured ones by 0.5 eV on average, and was about as often too wide as too narrow.", "r²SCAN+U can choose the wrong magnetic order, or give one to a crystal that really has none."], "structure": {"cell": {"a": 4.773, "b": 5.228, "c": 7.63, "alpha": 83.41, "beta": 85.23, "gamma": 64.31}, "sites": [["Ag", "1a", 0, 0, 0], ["Ag", "2i", 0.3697, 0.3561, 0.1433], ["Mn", "1b", 0, 0, 0.5], ["P", "2i", 0.3537, 0.3035, 0.7011], ["O", "2i", 0.1884, 0.2274, 0.5684], ["O", "2i", 0.2189, 0.2726, 0.8909], ["O", "2i", 0.2935, 0.9079, 0.2976], ["O", "2i", 0.3183, 0.6111, 0.6642]], "relaxed_in": "r²SCAN+U (U = 1.7 eV on Mn)", "starting_structure": "a guess, made by putting other elements into another crystal's structure, and relaxing or resizing it with learned potentials"}, "values": {"is_altermagnet": false, "largest_spin_moment_within_a_sphere_μB": 3.37}, "ground_state": {"method": "r²SCAN+U", "program": "dft", "energy_above_hull_meV_per_atom": 0, "magnetic_order": "antiferromagnetic"}, "notes_on_the_results": {"notes": ["It isn't an altermagnet, since a translation takes one spin's atoms to the other's, which makes the two spins' bands the same at every k-point. None of the orders that were searched is one."]}}